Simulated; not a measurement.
{"formula": "Cu2SnS3", "space_group": "Cc", "property": "relaxed structure and ground state", "method": {"name": "r²SCAN0", "program": "dft", "in_general": "The crystal is relaxed with density functional theory in a plane-wave PAW code, using r²SCAN0, a hybrid of r²SCAN with a quarter of exact exchange, with spin. DFT starts from a learned potential's guess (PET-MAD or PET-OMat) where that lies near the starting structure, and from the starting structure too where the guess goes far. A few collinear magnetic orders are tried wherever a moment survives, and the relaxation keeps the starting symmetry unless such an order lowers it. All this is at 0 K, for perfectly ordered crystals, without zero-point energy, spin–orbit coupling, a Hubbard U or long-range dispersion forces. Here r²SCAN relaxes each crystal first and searches its magnetic orders. r²SCAN0 then relaxes it again on a coarser k-mesh, and its energy is corrected to the usual mesh by the change that r²SCAN shows between the two. In HSE06, where we tested it, that leaves an error of about 2 meV per atom in an insulator, and up to 20 in a metal. Where both functionals give a crystal no moments and a gap of over 0.15 eV, and r²SCAN shows that the coarser mesh displaces its structure, that is corrected in the same way.", "caveats": ["r²SCAN0 is meant for wide gaps. In our tests, those that it put under 5 eV were 0.8 eV too wide on average."]}, "values": {"volume_Å3_per_atom": 20.04, "density_g_per_cm3": 4.72, "formation_energy_eV_per_atom": -0.508, "band_gap_eV": 1.7, "least_direct_gap_eV": 1.7, "magnetic_order": "none"}, "structure": {"cell": {"a": 6.645, "b": 11.526, "c": 6.659, "beta": 109.42}, "sites": [["Cu", "4a", 0, 0.0829, 0], ["Cu", "4a", 0.0128, 0.2482, 0.4994], ["Sn", "4a", 0.0257, 0.408, 0.0182], ["S", "4a", 0.3794, 0.0857, 0.1252], ["S", "4a", 0.3809, 0.256, 0.6333], ["S", "4a", 0.4024, 0.4153, 0.1328]], "relaxed_in": "r²SCAN0", "starting_structure": "a measured one from the Crystallography Open Database", "before_relaxation": {"space_group": "Cc", "cell": {"a": 6.656, "b": 11.525, "c": 6.658, "beta": 109.51}, "sites": [["Cu", "4a", 0, 0.0832, 0], ["Cu", "4a", 0.0045, 0.2475, 0.4996], ["Sn", "4a", 0.007, 0.4147, 0.0023], ["S", "4a", 0.3563, 0.0905, 0.0967], ["S", "4a", 0.3751, 0.2679, 0.6327], ["S", "4a", 0.4043, 0.4104, 0.1094]]}}, "measured": ["Measured at an unlisted temperature: a = 6.656 Å, b = 11.525 Å, c = 6.658 Å and β = 109.51° (Kumar et al., Journal of Materials Chemistry A, 2021; COD 7246217). The relaxed volume is 0.1% smaller. In the measured cell, the relaxed fractional coordinates put every atom within 0.16 Å of its measured place. One Sn atom's 4 nearest S in the measured crystal lie at a mean of 2.51 Å, and in the relaxed one the same atoms lie at a mean of 2.42 Å. Either the calculation or the measurement may be at fault, since published coordinates are often much less sure than the cell."], "notes_on_the_results": {"notes": ["Relaxed Cu₂SnS₃: space group Cc, 12 atoms in the primitive cell, 20.04 Å³ per atom, 4.72 g/cm³", "Neighbours: Cu1 has 4 S (3 at 2.31 and 1 at 2.38 Å) [CuS₄ tetrahedron, angles 105 to 113°]. Cu2 has 4 S (2 at 2.30, 1 at 2.31 and 1 at 2.38 Å) [CuS₄ tetrahedron]. Sn has 4 S (2 at 2.36 and 2 at 2.47 Å) [SnS₄ tetrahedron, angles 103 to 115°]. S1 has 2 Cu at 2.38 Å and 2 Sn at 2.47 Å. S2 has 3 Cu (1 at 2.30 and 2 at 2.31 Å) and 1 Sn at 2.36 Å. S3 has 3 Cu (1 at 2.30 and 2 at 2.31 Å) and 1 Sn at 2.36 Å. The shortest Cu–Sn distance is 3.68 Å, Cu–Cu 3.78 Å and Sn–Sn 3.95 Å.", "Formation energy: −0.508 eV per atom, from fcc Cu (space group Fm-3m), grey Sn (space group Fd-3m) and orthorhombic S₈ (space group Fddd).", "Magnetism: no moments. No lower state with moments came from a search in r²SCAN, or from a start with high spins in r²SCAN0.", "r²SCAN had relaxed the crystal to 19.98 Å³ per atom.", "Band gap (r²SCAN0): 1.70 eV, direct, at Γ. On this structure r²SCAN's gap is 0.09 eV, and direct. r²SCAN0 is meant for wide gaps. In our tests, those that it put under 5 eV were 0.8 eV too wide on average."]}, "run_times": {"this_calculation": ["r²SCAN single point, 4 runs (12 atoms): from 11 s (63 k-points) to 20 s (192 k-points) on 4 vCPUs (AMD EPYC), summing to 59 s.", "r²SCAN single point, 4 runs (12 atoms): from 12 s (135 k-points, spin-polarised, light settings) to 32 s (448 k-points) on 16 vCPUs, summing to 77 s.", "r²SCAN relaxation (12 atoms, 84 k-points, 4 steps): 8 s on 16 vCPUs (AMD EPYC).", "r²SCAN0 single point, 3 runs (12 atoms): from 39 s (4×4×4 k-mesh) to 74 s (63 k-points, spin-polarised) on 16 vCPUs (AMD EPYC), summing to 2.6 min.", "r²SCAN0 single point, 2 runs (12 atoms, 63 k-points): 2.1 min and 11 min (spin-polarised) on 16 vCPUs (AMD EPYC).", "PBEsol+U single point (12 atoms, 18 k-points, spin-polarised): 7 s on 4 vCPUs (AMD EPYC).", "r²SCAN0 relaxation (12 atoms, 63 k-points, 6 steps): 3.3 min on 16 vCPUs (Intel Xeon).", "r²SCAN single point with band energies, 5 runs (12 atoms, 192 k-points): from 7 s (bands at 5 k-points) to 44 s (bands at 22 k-points) on 16 vCPUs, summing to 2.0 min.", "r²SCAN0 single point with band energies (12 atoms, 4×4×4 k-mesh, bands at 1 k-point): 1.7 min on 16 vCPUs (Intel Xeon).", "Together these used 6.4 vCPU-hours."]}}